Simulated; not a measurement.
{"fragment": "Ir(cod)Cp", "formula": "IrC13H17", "covered_by": "NH*, 9 in the cell, or 5.6 a nm²", "abbreviations": {"cod": "1,5-cyclooctadiene, C8H12", "Cp": "cyclopentadienyl, C5H5"}, "face": "Ir(111)", "about": "Part of a network of reactions for the thermal atomic layer deposition of Ir on itself. The slab was cut from the crystal at rev-vdW-DF2's lattice (a = 3.859 Å), and is 11.1 Å thick, with its lowest 67% of atoms held. In rev-vdW-DF2's tests of this slab with Cl, CO and an adatom, a finer k-mesh than the energies' moved an energy of adsorption by up to 0.02 eV (1.0%), a wider cell (where the site was the same) by 0.05 eV (2.3%), and more held layers by 0.06 eV (2.9%), where the percentages are of those energies' mean size.", "method": "Plane-wave PAW DFT in our DFT code. rev-vdW-DF2 made the structures and vibrations, from starts that learned potentials proposed, and r²SCAN+rVV10, optB88-vdW and RPBE are single points on those structures. optB88-vdW is close kin to rev-vdW-DF2, so their agreement shows little. RPBE has no dispersion, so it binds large fragments too weakly, to the slab and to each other. A star marks what is adsorbed. Energies are electronic, with no zero-point energy unless they say so. PET-MAD ran with D3 dispersion. The slab is Ir150, with its lowest 100 atoms held, in a cell of 1.61 nm² by 32.5 Å, with a dipole correction. Its k-mesh is 2×2 shifted for structures and 3×3 shifted for energies, which are extrapolated from a Gaussian smearing of 0.2 eV. Each energy had a search for lower electronic states. rev-vdW-DF2's also tested for a magnet, and the other methods have spin only where it found one. In a bond or a structure the slab's atoms are marked (s) and the layer's (l), and z is from the slab's highest atom under the layer alone. Atoms count as bonded within 1.22 times the sum of their covalent radii plus 0.1 Å, and hollows of different stacking aren't told apart. Wavenumbers are with the slab held still, so by the reduced mass the stretch of a bond to one of its atoms is too low, by up to about half where that atom is much the lighter. The layer is held still too, so the stretch of a heavy atom's bond to one of its light atoms can be several times too low. The layer's copies are spectators, and whatever the equation names is added to them. Every structure has that same count, which stay whole on the slab but are arranged anew, and its energy is taken against the layer alone, as its own search arranged it, which needn't be the lowest way. What is added can squeeze the spectators into the rest of a small cell, which can cost more than on a wide face at this coverage. Only a metal atom that is added, bare or in a complex, may bond to spectators, and not if one of its ligands is their like. Any other bond to one counts as another species, and so as another step. Whether such a layer would form, or last at a process's temperature, isn't tested here.", "the_layer_alone_in_rev-vdW-DF2": {"copies_by_their_bonds": {"N to 3 Ir": 9}}, "known_errors": ["Against 9 binding energies of H, O and small molecules on Ru, Rh and Ir, derived from measurements, the mean absolute error was 0.33 eV (29% of the mean size) in rev-vdW-DF2, 0.49 (43%) in r²SCAN+rVV10, 0.33 (29%) in optB88-vdW and 0.29 (25%) in RPBE. In rev-vdW-DF2, all of them were too strong. RPBE's error is mostly that of NH₃ and two alkanes, which it binds too weakly or not at all. In rev-vdW-DF2, 7 differences between them of over 0.2 eV (0.61 on average) were 25% off, and 100% had the right sign. So rev-vdW-DF2 missed our pass mark (0.2 eV and 25%, with differences under 50% off and 85% right in sign). Trends between faces are barely tested. No measured case had a halogen, a precursor or a large ligand, or was on Mo or a compound.", "In all 26 whole reactions that were checked against tabulated enthalpies (of metal halides, carbonyls and RuO₄), all four methods put the way from the gaseous precursor to the film too far uphill, by a mean 1.6 to 1.9 eV a molecule (47% to 57% of the mean size). Their spread doesn't show this error, and how it's shared among the steps is unknown.", "That check is of clean faces. Among spectators only two values were checked, water's binding among O on Ru and CO's barrier to burning among O on Rh (with 0.44 of a layer, against the measured 0.5), and the mean absolute error was 0.18 eV (20% of the mean size) in rev-vdW-DF2, 0.33 (37%) in r²SCAN+rVV10, 0.18 (21%) in optB88-vdW and 0.27 (30%) in RPBE. These are too few for a pass.", "A lower arrangement may exist. A fragment that is no step's reactant has seldom had such a start.", "Of 161 random states and tops on covered faces, a search twice as long from another seed found one lower by over 0.1 eV for 29 (18%), by 1.12 eV at most, and only a higher one for 25. It found one for 1 of the 2 that had none.", "In 14 random cases with no spin in the narrower cells, VASP's r²SCAN+rVV10 gave the saddles' heights over their two ends within 0.008 eV of this program's on average (1.0% of their mean size), and 0.04 eV at worst."], "search": "The learned potential PET-MAD relaxed 56 starts, and then 32 changes to the lowest. The starts brought the free molecule down onto the layer or into a hole in it, or took its poses from the clean face, so a lower form may lie behind a barrier. Another learned potential relaxed the lowest again. DFT relaxed 3 of the proposed structures.", "reaction": "Ir(cod)Cp(g) → Ir(cod)(Cp)*", "its_energy_eV": {"covered": {"rev-vdW-DF2": -1.03, "r²SCAN+rVV10": -1.27, "optB88-vdW": -1.23, "RPBE": 0.26, "range": "1.53 eV, 161% of their mean size (0.24 eV without RPBE)", "signs": "differ, but only by RPBE's"}, "clean": {"rev-vdW-DF2": -1.22, "r²SCAN+rVV10": -1.56, "optB88-vdW": -1.28, "RPBE": 0.5}}, "rise_from_the_clean_face_eV": {"rev-vdW-DF2": 0.19, "r²SCAN+rVV10": 0.29, "optB88-vdW": 0.05, "RPBE": -0.24, "range": "0.53 eV, 275% of their mean size (0.24 eV without RPBE)", "signs": "differ, but only by RPBE's"}, "in_rev-vdW-DF2": {"bonded": "it lies clear of the slab", "bonded_on_the_clean_face": "C to 1 Ir", "bonds_to_the_slab_Å": "none, and the nearest contact is 3.01 Å", "own_bonds_Å": {"Ir1–C2": 2.11, "Ir1–C4": 2.12, "C2–C4": 1.44, "C4–C6": 1.52, "C6–C9": 1.54, "Ir1–C12": 2.15, "C9–C12": 1.53, "Ir1–C14": 2.12, "C12–C14": 1.44, "C14–C16": 1.52, "C2–C19": 1.53, "C16–C19": 1.54, "Ir1–C22": 2.26, "Ir1–C24": 2.2, "C22–C24": 1.44, "Ir1–C26": 2.28, "C24–C26": 1.44, "Ir1–C28": 2.3, "C26–C28": 1.42, "Ir1–C30": 2.29, "C22–C30": 1.43, "C28–C30": 1.44}, "bader_charge_e": -0.03, "bader_charges_e": {"Ir1": 0.51, "C2": -0.09, "C4": -0.08, "C6": 0.04, "C9": 0.03, "C12": -0.12, "C14": -0.09, "C16": 0.06, "C19": 0.05, "C22": -0.09, "C24": -0.13, "C26": -0.1, "C28": -0.1, "C30": -0.1}, "work_function_eV": {"the_layer_alone": 3.59, "with_it": 3.62}, "wavenumbers_cm-1": "17 28 33 43 55 60 71 114 127 173 204 253 271 292 307 321 338 396 415 492 505 530 568 580 607 686 694 776 779 801 804 807 815 823 826 836 870 872 887 892 910 957 976 982 993 994 997 1003 1036 1044 1061 1075 1098 1143 1152 1161 1186 1220 1225 1240 1277 1281 1306 1313 1325 1335 1340 1341 1388 1392 1408 1409 1429 1433 1439 1461 2853 2887 2909 2925 2941 2947 2949 2973 2975 2979 2993 3004 3087 3102 3124 3131 3153", "to_the_nearest_spectators_Å": ["H7–H(l) 2.38", "Ir1–H(l) 2.57", "H27–H(l) 2.63"], "structure_Å": "Ir1 0.00 0.00 4.64; C2 0.60 1.57 5.91; H3 1.34 1.21 6.64; C4 1.09 1.82 4.57; H5 2.16 1.64 4.40; C6 0.49 2.88 3.67; H7 0.77 3.89 4.03; H8 0.95 2.78 2.67; C9 -1.04 2.73 3.53; H10 -1.56 3.41 4.23; H11 -1.34 3.03 2.51; C12 -1.49 1.29 3.78; H13 -1.97 0.81 2.92; C14 -1.90 0.83 5.08; H15 -2.67 0.05 5.10; C16 -1.89 1.70 6.32; H17 -2.09 1.05 7.19; H18 -2.72 2.44 6.29; C19 -0.53 2.39 6.53; H20 -0.34 2.53 7.60; H21 -0.54 3.41 6.09; C22 0.53 -1.92 5.72; H23 0.52 -2.01 6.80; C24 1.63 -1.46 4.90; H25 2.61 -1.18 5.27; C26 1.23 -1.56 3.52; H27 1.84 -1.34 2.64; C28 -0.12 -1.99 3.49; H29 -0.72 -2.14 2.58; C30 -0.55 -2.21 4.84; H31 -1.55 -2.54 5.14; H(l) 0.31 5.22 2.11; H(l) 0.22 0.48 2.12; H(l) 4.36 -1.95 2.15"}, "notes": ["Ir(cod)(Cp)* is bound differently on the clean face (C to 1 Ir), so the two faces' values are of unlike states."], "run_times": ["a search for a fragment's layers with the learned potential PET-MAD (200 atoms): 5,851 s on 16 vCPUs (AMD EPYC).", "anneals by molecular dynamics, and relaxations with a learned potential, and not DFT (168 atoms): 184 s on one shared H100.", "relaxations with a learned potential, and not DFT, 2 runs (168 to 199 atoms): 2 s each on one shared H100.", "rev-vdW-DF2 relaxation of a slab in our DFT code, 7 runs (168 to 199 atoms): 226 to 1,846 s each on 16 vCPUs (AMD EPYC, Intel Xeon).", "a run of our DFT code that needed more memory, 3 runs (168 to 199 atoms): 299 to 407 s each on 16 vCPUs (AMD EPYC, Intel Xeon).", "rev-vdW-DF2 single point on a slab in our DFT code, with a search for lower electronic states, 3 runs (168 to 199 atoms): 1,034 to 1,170 s each on 32 vCPUs (AMD EPYC, Intel Xeon).", "a search for a fragment's poses with the learned potential PET-MAD (181 atoms): 1,373 s on 16 vCPUs (AMD EPYC).", "a search for a fragment's poses among spectators with the learned potential PET-MAD (199 atoms): 1,009 s on 16 vCPUs (Intel Xeon).", "r²SCAN+rVV10 single point on a slab in our DFT code, with a search for lower electronic states, 2 runs (168 to 199 atoms): 662 to 865 s each on 16 vCPUs (AMD EPYC).", "optB88-vdW single point on a slab in our DFT code, with a search for lower electronic states, 2 runs (168 to 199 atoms): 313 to 318 s each on 16 vCPUs (AMD EPYC).", "RPBE single point on a slab in our DFT code, with a search for lower electronic states, 2 runs (168 to 199 atoms): 285 to 628 s each on 16 vCPUs (AMD EPYC, Intel Xeon).", "rev-vdW-DF2 single point on a slab in our DFT code, with a search for lower electronic states (168 atoms): 105 s on 16 vCPUs (AMD EPYC).", "rev-vdW-DF2 force constants of an adsorbate by finite differences in our DFT code, 6 runs (199 atoms): 2,104 to 7,213 s each on 16 vCPUs (AMD EPYC, Intel Xeon)."]}